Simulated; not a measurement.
{"formula": "CaSO4", "space_group": "Cmcm", "property": "dielectric response", "method": {"name": "r²SCAN perturbation theory, at 0 K", "program": "dft", "known_error": "In our tests against measurements, in r²SCAN, electronic permittivities of main-group and closed-shell compounds were typically 4% too high (65 crystals), and static ones under 20 were 4% off (85, mostly measured at room temperature)."}, "notes": ["The indices and the reflectance, at normal incidence, hold well below the gap and above the vibrations, and the polarisability is by Clausius and Mossotti's relation. A single permittivity is a mean over directions, and the single index and the reflectance follow from the mean electronic permittivity. The principal indices are listed lowest first, and the birefringence is their spread.", "Tensors have x along a and y in the plane of a and b, and a Born tensor is that of the atom at its site's listed position, with a row for each direction of the field. An element's sites are numbered in the structure's order.", "The listed frequencies are harmonic, at Γ and transverse, with each degenerate set given once. Stability away from Γ wasn't calculated.", "The remaining notes are on the crystal's structure and ground state.", "The gap in r²SCAN is typically 20 to 30% too narrow, by our tests."], "structure": {"cell": {"a": 7.005, "b": 6.204, "c": 7.012}, "sites": [["Ca", "4c", 0, 0.1494, 0.25], ["S", "4c", 0, 0.6531, 0.25], ["O", "8f", 0, 0.2037, 0.5812], ["O", "8g", 0.1702, 0.5121, 0.25]], "relaxed_in": "r²SCAN", "starting_structure": "a measured one from the Crystallography Open Database"}, "values": {"static_permittivity": 6.64, "electronic_permittivity": 2.59, "ionic_permittivity": 4.05, "refractive_index": 1.61, "principal_refractive_indices": [1.587, 1.596, 1.644], "birefringence": 0.057, "reflectance_below_the_gap": 0.055, "electronic_polarisability_Å3_per_formula_unit": 6.3, "static_permittivity_tensor": [[6.83, 0, 0], [0, 7.29, 0], [0, 0, 5.8]], "electronic_permittivity_tensor": [[2.52, 0, 0], [0, 2.7, 0], [0, 0, 2.55]], "born_charges_e": [{"site": "Ca", "mean": 2.53, "tensor": [[2.35, 0, 0], [0, 2.72, 0], [0, 0, 2.52]]}, {"site": "S", "mean": 3.55, "tensor": [[3.37, 0, 0], [0, 3.77, 0], [0, 0, 3.51]]}, {"site": "O1", "mean": -1.57, "tensor": [[-0.91, 0, 0], [0, -1.67, -0.51], [0, -0.59, -2.14]]}, {"site": "O2", "mean": -1.47, "tensor": [[-1.95, 0.38, 0], [0.44, -1.58, 0], [0, 0, -0.88]]}], "infrared_active_frequencies_cm-1": [167, 191, 228, 238, 268, 501, 581, 596, 661, 1006, 1089, 1121, 1148], "permittivity_that_each_adds": [0.7, 0.34, 0.55, 1.32, 0.53, 0.0, 0.04, 0.05, 0.07, 0.0, 0.17, 0.13, 0.14], "other_optical_frequencies_cm-1": [61, 126, 135, 153, 165, 166, 172, 224, 237, 265, 408, 414, 488, 598, 617, 665, 1010, 1107, 1124, 1152], "highest_polar_longitudinal_frequency_cm-1": 1240}, "measured": ["Measured: electronic permittivity 2.5 (anhydrite, polycrystal, at optical frequencies).", "Measured: highest zone-centre phonon 1160 cm⁻¹ (Raman).", "Measured: refractive index 1.57 (anhydrite).", "Measured: refractive index 1.58 (anhydrite, at 589 nm, single value).", "Measured: size of the birefringence 0.044 (anhydrite, at 589 nm, gamma minus alpha).", "Measured: size of the birefringence 0.044 (anhydrite, at 589 nm).", "Measured: static permittivity 6.6 (anhydrite).", "Measured: static permittivity 6.3 (anhydrite).", "Measured: static permittivity 6.5 (anhydrite, at 1 MHz)."], "ground_state": {"method": "r²SCAN", "program": "dft", "energy_above_hull_meV_per_atom": 0, "magnetic_order": "none"}, "notes_on_the_results": {"notes": ["Of the 4.05 that the ions add to the mean permittivity, 1.32 comes from the vibration at 238 cm⁻¹ (kinetic energy 70% Ca and 24% O), 0.70 from that at 167 cm⁻¹ (58% O and 38% Ca) and 0.55 from that at 228 cm⁻¹ (63% O and 32% Ca). The polar vibrations' mean frequency, weighted by what each adds and taken over inverse squares, is 230 cm⁻¹.", "The lowest optical vibration's kinetic energy is 49% O, 26% Ca and 25% S, and the highest one's 56% O and 43% S.", "The structure's symmetry forbids piezoelectricity."]}, "run_times": {"this_property": ["r²SCAN DFPT Γ-point phonons, permittivity and Born charges with their ground state (12 atoms, 72 k-points): 75 s on 16 vCPUs (AMD EPYC)."]}}